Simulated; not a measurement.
{"formula": "Ca2InGaN2", "space_group": "P4mm", "property": "surface energy and work function", "of": {"face": "(1 0 0)", "termination": "half a plane of CaGaN, with CaInN at 1.80 Å beneath it as cut"}, "method": {"name": "r²SCAN on a slab", "program": "dft", "known_error": "In our r²SCAN tests, work functions were 0.2 eV too low on average and up to 0.7 (37 faces of 16 crystals), and five elements' mean surface energies within 21% of measurement; compounds' are untested."}, "notes": ["The surface stress is rough: in our test on one face of a metal, it went from 0.8 to 1.9 N/m with the mesh and the thickness.", "The cut leaves half of one plane on each side, and a face that ends in a whole plane can have very different values.", "The cut breaks 14.1 Ca–N (2.56 Å), 7.1 Ca–Ga (3.26 Å), 7.1 Ca–In (3.39 Å) and 7.1 In–Ga (2.90 Å) bonds per nm², for the two new faces together.", "The slab is bare and stoichiometric. A learned potential (PET-OMat) chose its cut and starting positions, from which r²SCAN relaxed it. A reconstruction may have been missed, and no other thickness was tried."], "values": {"surface_energy_J_per_m2": 0.9, "work_function_eV": 3.2, "tensile_surface_stress_averaged_over_directions_N_per_m": 0.4, "outer_atoms_move_out_from_slab_middle_A": {"Ca": -0.23, "Ga": -0.08, "N": -0.31}}, "structure": {"cell": {"a": 3.61, "c": 7.839}, "sites": [["Ca", "1a", 0, 0, 0], ["Ca", "1b", 0.5, 0.5, 0.2813], ["In", "1a", 0, 0, 0.5663], ["Ga", "1b", 0.5, 0.5, 0.7409], ["N", "1a", 0, 0, 0.3013], ["N", "1b", 0.5, 0.5, 0.9751]], "relaxed_in": "r²SCAN", "starting_structure": "a calculated one from the Open Quantum Materials Database", "slab": {"atoms": 48, "thickness_A": 14.4, "surface_cell": {"a": 7.22, "b": 7.84, "gamma": 90.0}}}, "ground_state": {"method": "r²SCAN", "program": "dft", "energy_above_hull_meV_per_atom": 70, "magnetic_order": "none"}, "notes_on_the_results": {"notes": ["Another cut of this face gives 0.9 J/m²."]}, "run_times": {"this_property": ["The learned potential PET-OMat, first guess at the structure, which DFT may not use (6 atoms): 11 s on 4 vCPUs (AMD EPYC).", "The learned potential PET-OMat, screening and relaxations of candidate slabs, 3 runs (at most 112 atoms): from 40 s (1 face) to 3.7 min (14 faces) on 16 vCPUs (AMD EPYC), summing to 5.7 min.", "r²SCAN relaxation in a fixed cell, 5 runs (cell with vacuum): from 9 s (12 atoms, 100 k-points, 5 steps) to 72 s (48 atoms, 25 k-points, 4 steps) on 16 vCPUs, summing to 3.4 min.", "r²SCAN single point, 4 runs: from 29 s (12 atoms, 1,008 k-points) to 2.8 min (48 atoms, 56 k-points, cell with vacuum) on 16 vCPUs, summing to 4.7 min.", "r²SCAN single point, 4 runs: from 40 s (6 atoms, 2,025 k-points) to 1.9 min (6 atoms, 2,002 k-points) on 4 vCPUs (Intel Xeon), summing to 4.1 min.", "Together these used 4.0 vCPU-hours.", "These runs were for 5 cuts of its faces together."]}}